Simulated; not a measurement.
{"formula": "LaNiCuGa5", "space_group": "Imm2", "property": "plasma frequency and Fermi velocity", "method": {"name": "r²SCAN", "program": "The DFT code and BoltzTraP2 26.3.1", "known_error": "In our tests on 28 metals, its plasma frequencies missed the measured ones by 13% in the median and were mostly too high, most of all in the magnets Fe and FeSn, at 1.7 and 2.6 times the measured."}, "notes": ["BoltzTraP2 interpolated the bands from 1719 irreducible k-points. The sums over the Fermi surface are at 300 K, without spin–orbit coupling. The plasma frequency is Drude's, unscreened. All electrons are taken to have one mean free path λ, which isn't calculated. Correlations that make electrons heavier are left out."], "values": {"plasma_frequency_eV": 4.57, "rms_fermi_velocity_1e5_m_per_s": 5.93, "resistivity_times_mean_free_path_1e-16_ohm_m2": 15.6, "lowest_plasma_frequency_eV": 4.07, "highest_plasma_frequency_eV": 4.98, "resistivity_times_mean_free_path_along_best_axis_1e-16_ohm_m2": 13.6, "resistivity_times_mean_free_path_along_worst_axis_1e-16_ohm_m2": 18.3}, "structure": {"cell": {"a": 4.042, "b": 6.961, "c": 9.719}, "sites": [["La", "2a", 0, 0, 0], ["Ni", "2b", 0, 0.5, 0.2345], ["Cu", "2b", 0, 0.5, 0.7582], ["Ga", "2b", 0, 0.5, -0.0008], ["Ga", "4d", 0, 0.1862, 0.6543], ["Ga", "4d", 0, 0.1954, 0.3475]], "relaxed_in": "r²SCAN", "starting_structure": "a calculated one from the Open Quantum Materials Database"}, "ground_state": {"method": "r²SCAN", "program": "dft", "energy_above_hull_meV_per_atom": 52, "magnetic_order": "none"}, "notes_on_the_results": {"notes": ["The plasma frequency is 4.98 eV along a, 4.62 along c and 4.07 along b, with a root mean square of 4.57. On their own k-mesh, these sums have 0.39 states per eV and atom at the Fermi level.", "The resistivity times λ is 13.6 × 10⁻¹⁶ Ω m² along a, 15.6 along c and 18.3 along b, with a harmonic mean of 15.6."]}, "run_times": {"this_property": ["r²SCAN single point with band energies (8 atoms, 320 k-points, bands at 98 k-points): 30 s on 4 vCPUs (AMD EPYC).", "r²SCAN single point with band energies, 6 runs (8 atoms, 320 k-points): from 18 s (bands at 320 k-points) to 44 s (bands at 1,719 k-points) on 16 vCPUs, summing to 2.8 min.", "BoltzTraP2, band interpolation and Boltzmann transport, 4 runs (8 atoms, 4 bands): from 8 s (98 irreducible k-points) to 23 s (1,719 irreducible k-points) on 4 vCPUs (AMD EPYC), summing to 50 s.", "Together these used 50 vCPU-minutes."]}}